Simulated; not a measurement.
{"formula": "Rh6Ga5Ge", "space_group": "Cmmm", "property": "optical response and colour of a metal", "method": {"name": "r²SCAN", "program": "our DFT code", "known_error": "In our tests on 21 metals, its reflectance near 633 nm missed the measured one by 4 percentage points in the median, but by 19 to 28 in copper, TiN and AuAl₂, and in an earlier test by 38 in VN."}, "notes": ["The spectrum is that of independent particles, without local fields or spin–orbit coupling. The free electrons' damping isn't calculated, but taken as 0.1 eV. The transitions between bands are smeared by 0.1 eV, and their lifetimes, which would smooth peaks and dips, are left out.", "A reflectance is a flat surface's at normal incidence, and the colour is that of its mirror reflection in daylight. They and ε are means over polarisations. The film is free-standing and has that mean ε, and the sunlight is AM1.5G. The sphere is far smaller than the wavelength, and a value for a range is a mean over photon energy.", "The lowest plasmon is taken as the first energy at which ε₁ rises through zero with an ε₂ under 2, or under 5 if that zero is sharp. The strongest peak of energy loss can lie far higher. Over 8 eV ε₁ often grazes zero, so the plasmon can be many eV wide, and another zero could have counted. Its energy hasn't been tested against measurement."], "values": {"unscreened_plasma_energy_of_free_electrons_eV": 5.31, "least_unscreened_plasma_energy_over_polarisations_eV": 4.56, "polarisation_of_plasmon_and_onset": "along c", "lowest_plasmon_eV": 19.96, "interband_onset_eV": null, "reflectance_percent": {"450 nm": 49, "550 nm": 49, "633 nm": 48, "650 nm": 48}, "permittivity_at_633_nm": {"ε1": 3.4, "ε2": 16}, "interband_ε2": {"0.5 eV": 30, "0.75 eV": 23, "1 eV": 21, "1.25 eV": 20, "1.5 eV": 15, "2 eV": 15, "3 eV": 13, "5 eV": 5.2}, "colour_CIELAB": {"L*": 75, "a*": 0, "b*": 0, "C*": 0}, "sunlight_absorbed_by_an_opaque_piece_percent": 44, "daylight_through_a_10_nm_film_percent": 27, "width_of_hyperbolic_range_eV": 0.0, "absorption_of_a_small_sphere_in_water_um2_per_um3": {"400 to 700 nm": 16, "700 to 1350 nm": 6.5}, "mean_interband_ε2_from_800_to_2500_nm": 21}, "structure": {"cell": {"a": 4.149, "b": 12.461, "c": 6.339}, "sites": [["Rh", "4k", 0, 0, 0.2553], ["Rh", "8n", 0, 0.3347, 0.2505], ["Ga", "2b", 0.5, 0, 0], ["Ga", "4i", 0, 0.1663, 0], ["Ga", "4j", 0, 0.1698, 0.5], ["Ge", "2c", 0.5, 0, 0.5]], "relaxed_in": "r²SCAN", "starting_structure": "a calculated one from the Alexandria database"}, "ground_state": {"method": "r²SCAN", "program": "our DFT code", "energy_above_hull_meV_per_atom": 54, "magnetic_order": "none"}, "repeats": [{"of": "a metal's optical spectrum", "report": ["Where the record gives no value, any figure that this repeat has for it isn't a value either.", "Optical spectrum by independent particles, in VASP with r²SCAN, on the structure that r²SCAN relaxed in our DFT code, without local fields or spin–orbit coupling. It takes from our DFT code what the highest bands add to ε₁. The free electrons' damping isn't calculated, but taken as 0.1 eV. VASP smears the transitions by 0.25 eV, against 0.1 in our DFT code, so more of the lowest ones' absorption can show at 0.5 eV. VASP's usual k-meshes left some of the spectrum's values unsettled, so they are all from a denser run.", "The free electrons' plasma energy is 4.96 eV (4.5 along a, 3.9 along b and 6.2 along c). The plasmon is given for light polarised along c, where the crystal conducts best. That polarisation's ε₁ first rises through zero at 2.41 eV, but with an ε₂ of 13 that is too damped to count as a plasmon. The lowest zero that is sharp, or has little loss, is the plasmon at 19.92 eV.", "The transitions between bands give a mean ε₂ of 47 at 0.5 eV, 22 at 1 eV, 16 at 2 eV, 13 at 3 eV and 5.2 at 5 eV. Up to 8 eV, it has a peak of 11 at 6.6 eV. For light polarised along c, their ε₂ is already over 1 at 0.3 eV, the lowest energy that is looked at, so no onset is given. A clear window, in which it stays under 1 just above the plasmon, is looked for only where the plasmon lies under 5 eV.", "At 633 nm (1.96 eV) the mean ε is 2.8 + 16i, which carries no surface plasmon at this wavelength, so that the quality −ε₁/ε₂ counts as 0, and a flat surface reflects 49%, as a mean over polarisations. By axis, ε is 5.7 + 17i along a, 6.0 + 17i along b and −3.3 + 13i along c. By axis it reflects 47% along a, 47% along b and 52% along c, a contrast of 5 points.", "It reflects 48% at 450 nm, 48% at 550 nm and 49% at 650 nm. In daylight that is a lightness L* of 75, with a* = 0 (red is positive and green negative) and b* = 0 (yellow is positive and blue negative), for a chroma of 0.", "An opaque piece absorbs 44% of sunlight (AM1.5G), and a free film 10 nm thick, with its ε averaged over directions, would pass 28% of daylight.", "A sphere of it in water, far smaller than the wavelength, has a cross-section for absorption, in μm² for each μm³, of 16 from 400 to 700 nm and 6.4 from 700 to 1350 nm, as means over photon energy. Between 0.5 and 5 eV its most prominent peak is at 4.55 eV, where it is 50 and ε is 1.2 + 5.8i for the polarisation that absorbs most. The sphere's plasmon needs ε₁ near −3.5 and a small ε₂.", "From 800 to 2500 nm the transitions between bands give a mean ε₂ of 24. Within that range their ε₂ is 47 at 0.5 eV, 28 at 0.75 eV, 22 at 1 eV, 19 at 1.25 eV and 16 at 1.5 eV.", "From 1.13 eV to 2.40 eV, ε₁ is negative for one polarisation and positive for another, and that is the widest of several such stretches. But to count as hyperbolic it has to be larger in size than ε₂ in both, and no such range is 0.05 eV wide. Within that stretch it comes nearest at 1.87 eV, where ε is 5.6 + 17i along a, 6.0 + 17i along b and −4.5 + 12i along c.", "These values are from the mean of the spectra on several k-meshes, whose plasma energies are 4.7, 5.1 and 5.1 eV."]}], "notes_on_the_results": {"notes": ["The free electrons' plasma energy is 5.31 eV (4.7 along a, 4.6 along b and 6.5 along c). The plasmon is given for light polarised along c, where the crystal conducts best. That polarisation's ε₁ first rises through zero at 2.35 eV, but with an ε₂ of 13 that is too damped to count as a plasmon. The lowest zero that is sharp, or has little loss, is the plasmon at 19.96 eV.", "Up to 8 eV, the mean ε₂ of the transitions between bands has a local peak of 12 at 6.5 eV. For light polarised along c, the ε₂ of the transitions between bands is already over 1 at 0.3 eV, the lowest energy that is looked at, so no onset is given. A clear window, in which it stays under 1 just above the plasmon, is looked for only where the plasmon lies under 5 eV.", "At 633 nm, by axis, ε is 6.4 + 17i along a, 6.7 + 17i along b and −3.0 + 13i along c. Depending on the polarisation, it reflects 46% along a, 47% along b and 52% along c, a contrast of 5 points by the unrounded values.", "Between 0.5 and 5 eV, a small sphere of it in water absorbs with its most prominent peak at 4.48 eV, where its cross-section for each volume is 51 μm² per μm³ and ε is 0.83 + 6.0i for the polarisation that absorbs most. The sphere's plasmon needs ε₁ near −3.5 and a small ε₂.", "From 1.03 eV to 2.35 eV, ε₁ is negative for one polarisation and positive for another, and that is the widest of several such stretches. But to count as hyperbolic it has to be larger in size than ε₂ in both, and no such range is 0.05 eV wide. Within that stretch it comes nearest at 1.81 eV, where ε is 5.8 + 17i along a, 6.3 + 16i along b and −4.8 + 12i along c."]}, "run_times": {"this_property": ["Our DFT code, r²SCAN single point with independent-particle optics (12 atoms, 384 k-points, 175 bands, k·p interpolation between the k-points): 5.1 min on 4 vCPUs (Intel Xeon)."]}}